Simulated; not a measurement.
{"formula": "Ba2Ag4In3Sn", "space_group": "P-4m2", "property": "orbital make-up of the electronic states", "method": {"name": "r²SCAN, with Löwdin's projections of the states", "program": "our DFT code", "known_error": "In our tests on 61 crystals, our DFT code and VASP agreed within 0.05 eV on a centre and 1 point on a share nine times in ten, but another choice of orbitals often changes a share by 10 to 60% of itself, and typically moves a centre by 0.1 eV, or by 0.3 for an early metal's d and 0.7 for a metal's p."}, "notes": ["Our DFT code projects the states on free atoms' orbitals, made orthogonal by Löwdin's method, and our own script averages over energy, so counts and shares are approximate.", "A shell's centre is the mean energy of the middle 80% of its filled states, over all its element's atoms, and its marks are the means around their 10% and 90% points. Its count includes its share of the bonds, so a formally empty shell has one too.", "Energies are from the Fermi level, and states are counted down to −12 eV, or −17 for Ba 5p, In 5s, In 5p, Sn 5s and Sn 5p. A shell may have gaps between its marks, so its centre is a mean and needn't be a level. Weight in a distant band can pull a mark far out, and the centre too.", "Densities of states are of both spins, and are converged to about 5%, except beside narrow peaks and in dips. Those at the Fermi level are averaged over about 0.1 eV, so beside a steep edge they take in its tail.", "The rest of the states lies in shells that aren't named, such as most elements' outer s, or in no orbital, as between the atoms. Most metals' empty p shells aren't projected on, so their neighbours' counts and shares take in part of that weight.", "The empty d shell of Ba is projected on for the shares, and not for the counts.", "The d shell of Ba is wide enough to take in part of the neighbours' states, so its weight at the Fermi level can be too high.", "These states are calculated without spin–orbit coupling, which would split Ba 5p, In 5p and Sn 5p."], "values": {"filled_shells": {"Ba 5p": {"electrons_per_atom": 6.0, "centre_eV": -13.83, "lower_mark_eV": -13.9, "upper_mark_eV": -13.6}, "Ag 4d": {"electrons_per_atom": 9.8, "centre_eV": -5.01, "lower_mark_eV": -5.6, "upper_mark_eV": -4.4}, "In 5s": {"electrons_per_atom": 1.5, "centre_eV": -5.38, "lower_mark_eV": -7.2, "upper_mark_eV": -1.6}, "In 5p": {"electrons_per_atom": 2.6, "centre_eV": -2.06, "lower_mark_eV": -6.0, "upper_mark_eV": -0.2}, "Sn 5s": {"electrons_per_atom": 1.6, "centre_eV": -7.08, "lower_mark_eV": -8.6, "upper_mark_eV": -2.5}, "Sn 5p": {"electrons_per_atom": 3.1, "centre_eV": -2.31, "lower_mark_eV": -5.8, "upper_mark_eV": -0.4}}, "states_at_the_fermi_level_per_eV_per_atom": 0.54, "mean_states_per_eV_per_atom_in_ranges_from_the_fermi_level": {"−1.5 to 0 eV": 0.48, "−0.3 to 0 eV": 0.56, "0 to 0.3 eV": 0.55, "0 to 1.5 eV": 0.42}, "shares_at_the_fermi_level_percent": {"In 5p": 48, "Ba 5d": 26, "Sn 5p": 9, "Ag 4d": 5, "In 5s": 3, "Sn 5s": 1, "the rest": 8}, "states_at_the_fermi_level_per_eV_per_atom_of_its_element": {"Ba 5d": 0.7, "Ag 4d": 0.067, "In 5s": 0.063, "In 5p": 0.87, "Sn 5s": 0.057, "Sn 5p": 0.48}}, "structure": {"cell": {"a": 4.862, "c": 11.427}, "sites": [["Ba", "2g", 0, 0.5, 0.2479], ["Ag", "1a", 0, 0, 0], ["Ag", "1b", 0.5, 0.5, 0], ["Ag", "2g", 0, 0.5, 0.6341], ["In", "1c", 0.5, 0.5, 0.5], ["In", "2g", 0, 0.5, 0.8804], ["Sn", "1d", 0, 0, 0.5]], "relaxed_in": "r²SCAN", "starting_structure": "a calculated one from the Alexandria database"}, "ground_state": {"method": "r²SCAN", "program": "our DFT code", "energy_above_hull_meV_per_atom": 48, "magnetic_order": "none"}, "notes_on_the_results": {"notes": ["Within 1.5 eV of the Fermi level the density of states, per eV and atom and averaged over about 0.1 eV, is highest (0.59) at −0.25 eV. It stays above half of that from −1.93 to +1.33 eV, which reaches beyond those 1.5 eV. Within 1.5 eV of the Fermi level it is lowest (0.22) at the upper end of that range."]}, "run_times": {"this_property": ["Our DFT code, r²SCAN single point with density of states, 2 runs (10 atoms, 147 k-points, 1,176-point k-mesh for the density of states): 41 to 51 s each on 16 vCPUs (AMD EPYC).", "Of these, the runs added for the analysis of the shells (methods run: r²SCAN) used 14 vCPU-minutes.", "Of these, the runs added for the analysis of the Fermi level (methods run: r²SCAN) used 11 vCPU-minutes.", "A calculation may also rest on runs that weren't added for it."]}}